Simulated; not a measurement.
{"series": "MoF5* → MoF4* + F*, on the clean faces of conductors", "what_changes": "the face", "about": "These values are gathered from the members' own records, and the series may have further members that aren't given here. A pair of members is compared in the methods that have both. The methods disagree on it if two put it in opposite orders, each by more than any stated margin, and it's otherwise too close to tell if one is within that margin. Signs are counted likewise. A percentage is null where the mean size is within the margin. Agreement between methods doesn't show that they're right.", "quantities": [{"quantity": "the reaction's energy, in eV", "methods_and_checks": ["Plane-wave PAW DFT. rev-vdW-DF2 made the structures and vibrations, from starts that learned potentials proposed, and r²SCAN+rVV10, optB88-vdW and RPBE are single points on those structures. optB88-vdW is close kin to rev-vdW-DF2, so their agreement shows little, and RPBE has no dispersion, so it binds large fragments too weakly. A star marks what is adsorbed. Each fragment is alone in its cell on a clean face, where a film that grows is crowded and rough. Energies are electronic, with no zero-point energy unless they say so. Against 9 binding energies of H, O and small molecules on Ru, Rh and Ir, derived from measurements, the mean absolute error was 0.33 eV (29% of the mean size) in rev-vdW-DF2, 0.49 (43%) in r²SCAN+rVV10, 0.33 (29%) in optB88-vdW and 0.29 (25%) in RPBE. In rev-vdW-DF2, all of them were too strong. RPBE's error is mostly that of NH₃ and two alkanes, which it binds too weakly or not at all. In rev-vdW-DF2, 7 differences between them of over 0.2 eV (0.61 on average) were 25% off, and 100% had the right sign. So rev-vdW-DF2 missed our pass mark (0.2 eV and 25%, with differences under 50% off and 85% right in sign). Trends between faces are barely tested. No measured case had a halogen, a precursor or a large ligand, or was on Mo or a compound. In all 26 whole reactions that were checked against tabulated enthalpies (of metal halides, carbonyls and RuO₄), all four methods put the way from the gaseous precursor to the film too far uphill, by a mean 1.6 to 1.9 eV a molecule (47% to 57% of the mean size). Their spread doesn't show this error, and how it's shared among the steps is unknown."], "members": [{"member": "Mo(110)", "rev-vdW-DF2": -0.63, "r²SCAN+rVV10": -0.6, "optB88-vdW": -0.64, "RPBE": -0.44}, {"member": "Mo(321)", "rev-vdW-DF2": -1.45, "r²SCAN+rVV10": -1.57, "optB88-vdW": -1.43, "RPBE": -1.4}, {"member": "Mo₃Si(110)", "note": "MoF4* is 0.25 eV higher in rev-vdW-DF2 in the lowest pose found with no bond past the usual limit.", "rev-vdW-DF2": -0.73, "r²SCAN+rVV10": -0.6, "optB88-vdW": -0.73, "RPBE": -0.98}, {"member": "Mo₅Si₃(110)", "rev-vdW-DF2": -0.16, "r²SCAN+rVV10": -0.06, "optB88-vdW": -0.16, "RPBE": -0.35}, {"member": "hexagonal MoSi₂(10-11)", "note": "MoF5* moves an atom of the slab by 1.09 Å, so it doesn't simply lie on the face as that was cut. MoF4* moves an atom of the slab by 0.98 Å, so it doesn't simply lie on the face as that was cut.", "rev-vdW-DF2": -0.59, "r²SCAN+rVV10": -0.36, "optB88-vdW": -0.57, "RPBE": -0.58}, {"member": "tetragonal MoSi₂(110)", "rev-vdW-DF2": -0.61, "r²SCAN+rVV10": -0.61, "optB88-vdW": -0.63, "RPBE": -0.63}, {"member": "tetragonal MoSi₂(112)", "rev-vdW-DF2": -0.96, "r²SCAN+rVV10": -0.97, "optB88-vdW": -0.94, "RPBE": -1.08}, {"member": "β-Mo₂N(001)", "note": "MoF5* has a moment in r²SCAN+rVV10 that differs from rev-vdW-DF2's by over 2 μB, so that energy may include the slab's own magnetism. MoF4* has a moment in r²SCAN+rVV10 that differs from rev-vdW-DF2's by over 2 μB, so that energy may include the slab's own magnetism.", "rev-vdW-DF2": -0.33, "r²SCAN+rVV10": -0.32, "optB88-vdW": -0.36, "RPBE": -0.28}], "agreement": {"margin": 0.05, "all methods but RPBE": {"on_each_member's_sign": {"agree": 8, "disagree": 0}, "on_each_pair's_order": {"agree": 22, "disagree": 0, "too_close_to_tell": 6}}, "all methods": {"on_each_member's_sign": {"agree": 8, "disagree": 0}, "on_each_pair's_order": {"agree": 21, "disagree": 2, "too_close_to_tell": 5}}, "r²SCAN+rVV10 against rev-vdW-DF2": {"on_each_member's_sign": {"agree": 8, "disagree": 0}, "on_each_pair's_order": {"agree": 22, "disagree": 0, "too_close_to_tell": 6}, "mean_difference": 0.0462, "mean_absolute_difference_as_percent_of_the_mean_size": 11.5, "mean_absolute_difference_in_changes_between_members_as_percent_of_their_mean_size": 27.5}, "optB88-vdW against rev-vdW-DF2": {"on_each_member's_sign": {"agree": 8, "disagree": 0}, "on_each_pair's_order": {"agree": 25, "disagree": 0, "too_close_to_tell": 3}, "mean_difference": 0.0, "mean_absolute_difference_as_percent_of_the_mean_size": 2.2, "mean_absolute_difference_in_changes_between_members_as_percent_of_their_mean_size": 5.1}, "RPBE against rev-vdW-DF2": {"on_each_member's_sign": {"agree": 8, "disagree": 0}, "on_each_pair's_order": {"agree": 24, "disagree": 1, "too_close_to_tell": 3}, "mean_difference": -0.035, "mean_absolute_difference_as_percent_of_the_mean_size": 16.1, "mean_absolute_difference_in_changes_between_members_as_percent_of_their_mean_size": 38.2}}}, {"quantity": "the barrier, as the rise from the reactants to the highest of them, the top and the products, in eV", "methods_and_checks": ["Plane-wave PAW DFT. rev-vdW-DF2 made the structures and vibrations, from starts that learned potentials proposed, and r²SCAN+rVV10, optB88-vdW and RPBE are single points on those structures. optB88-vdW is close kin to rev-vdW-DF2, so their agreement shows little, and RPBE has no dispersion, so it binds large fragments too weakly. A star marks what is adsorbed. Each fragment is alone in its cell on a clean face, where a film that grows is crowded and rough. Energies are electronic, with no zero-point energy unless they say so. Against 15 barriers of small molecules on Ru, Rh, Ir and NiAl, derived from measurements (three are those of functionals that match molecular beams, one of them RPBE), the mean absolute error was 0.41 eV (46% of the mean size) in rev-vdW-DF2, 0.50 (55%) in r²SCAN+rVV10, 0.35 (39%) in optB88-vdW and 0.16 (18%) in RPBE. On average rev-vdW-DF2 put the 7 from the gas 0.56 eV (77%) too low, the 5 splittings on the surface 0.29 eV (31%) too low and the 3 recombinations 0.28 eV (22%) too high. In rev-vdW-DF2, 29 differences between them of over 0.2 eV (0.87 on average) were 58% off, and 86% had the right sign. So rev-vdW-DF2 missed our pass mark (0.2 eV and 25%, with differences under 50% off and 85% right in sign). RPBE met it. Trends between faces are barely tested. No measured case had a halogen, a precursor or a large ligand, or was on Mo or a silicide. In all 26 whole reactions that were checked against tabulated enthalpies (of metal halides, carbonyls and RuO₄), all four methods put the way from the gaseous precursor to the film too far uphill, by a mean 1.6 to 1.9 eV a molecule (47% to 57% of the mean size). Their spread doesn't show this error, and how it's shared among the steps is unknown."], "members": [{"member": "Mo(110)", "note": "On PET-MAD the molecule broke as it landed in 55 of 64 tries, so it probably also has a faster way to split than this one.", "rev-vdW-DF2": 0.09, "r²SCAN+rVV10": 0.08, "optB88-vdW": 0.09, "RPBE": 0.13}, {"member": "Mo(111)", "note": "On the lowest proposed path DFT found no saddle, and its start relaxed straight to the products. Further bonds part past its top. On PET-MAD the molecule broke as it landed in 55 of 112 tries, so it probably also has a faster way to split than this one.", "rev-vdW-DF2": 0.1, "r²SCAN+rVV10": 0.13, "optB88-vdW": 0.12, "RPBE": 0.15}, {"member": "Mo(321)", "note": "On PET-MAD the molecule broke as it landed in 88 of 112 tries, so it probably also has a faster way to split than this one.", "rev-vdW-DF2": 0.03, "r²SCAN+rVV10": 0.01, "optB88-vdW": 0.01, "RPBE": 0.02}, {"member": "Mo₃Si(110)", "note": "Further bonds part past its top. MoF4* is 0.25 eV higher in rev-vdW-DF2 in the lowest pose found with no bond past the usual limit.", "rev-vdW-DF2": 0.21, "r²SCAN+rVV10": 0.23, "optB88-vdW": 0.21, "RPBE": 0.12}, {"member": "Mo₅Si₃(110)", "note": "On PET-MAD the molecule broke as it landed in 16 of 112 tries, so it probably also has a faster way to split than this one.", "rev-vdW-DF2": 0.04, "r²SCAN+rVV10": 0.06, "optB88-vdW": 0.04, "RPBE": 0.0}, {"member": "hexagonal MoSi₂(10-11)", "note": "Further bonds part past its top. MoF5* moves an atom of the slab by 1.09 Å, so it doesn't simply lie on the face as that was cut. MoF4* moves an atom of the slab by 0.98 Å, so it doesn't simply lie on the face as that was cut. The top moves an atom of the slab by 1.19 Å, so it doesn't simply lie on the face as that was cut. On PET-MAD the molecule broke as it landed in 20 of 112 tries, so it probably also has a faster way to split than this one.", "rev-vdW-DF2": 0.13, "r²SCAN+rVV10": 0.28, "optB88-vdW": 0.16, "RPBE": 0.1}, {"member": "tetragonal MoSi₂(110)", "note": "On PET-MAD the molecule broke as it landed in 16 of 112 tries, so it probably also has a faster way to split than this one.", "rev-vdW-DF2": 0.46, "r²SCAN+rVV10": 0.39, "optB88-vdW": 0.42, "RPBE": 0.36}, {"member": "tetragonal MoSi₂(112)", "note": "Further bonds part past its top.", "rev-vdW-DF2": 0.16, "r²SCAN+rVV10": 0.27, "optB88-vdW": 0.16, "RPBE": 0.19}, {"member": "β-Mo₂N(001)", "note": "MoF5* has a moment in r²SCAN+rVV10 that differs from rev-vdW-DF2's by over 2 μB, so that energy may include the slab's own magnetism. MoF4* has a moment in r²SCAN+rVV10 that differs from rev-vdW-DF2's by over 2 μB, so that energy may include the slab's own magnetism. The top has a moment in r²SCAN+rVV10 that differs from rev-vdW-DF2's by over 2 μB, so that energy may include the slab's own magnetism. On PET-MAD the molecule broke as it landed in 14 of 112 tries, so it probably also has a faster way to split than this one.", "rev-vdW-DF2": 0.94, "r²SCAN+rVV10": 1.04, "optB88-vdW": 0.9, "RPBE": 0.85}], "agreement": {"margin": 0.05, "all methods but RPBE": {"on_each_member's_sign": {"agree": 7, "disagree": 0, "too_close_to_tell": 2}, "on_each_pair's_order": {"agree": 27, "disagree": 0, "too_close_to_tell": 9}}, "all methods": {"on_each_member's_sign": {"agree": 7, "disagree": 0, "too_close_to_tell": 2}, "on_each_pair's_order": {"agree": 25, "disagree": 0, "too_close_to_tell": 11}}, "r²SCAN+rVV10 against rev-vdW-DF2": {"on_each_member's_sign": {"agree": 7, "disagree": 0, "too_close_to_tell": 2}, "on_each_pair's_order": {"agree": 28, "disagree": 0, "too_close_to_tell": 8}, "mean_difference": 0.0367, "mean_absolute_difference_as_percent_of_the_mean_size": 24.5, "mean_absolute_difference_in_changes_between_members_as_percent_of_their_mean_size": 28.8}, "optB88-vdW against rev-vdW-DF2": {"on_each_member's_sign": {"agree": 7, "disagree": 0, "too_close_to_tell": 2}, "on_each_pair's_order": {"agree": 27, "disagree": 0, "too_close_to_tell": 9}, "mean_difference": -0.00556, "mean_absolute_difference_as_percent_of_the_mean_size": 6.9, "mean_absolute_difference_in_changes_between_members_as_percent_of_their_mean_size": 9.6}, "RPBE against rev-vdW-DF2": {"on_each_member's_sign": {"agree": 7, "disagree": 0, "too_close_to_tell": 2}, "on_each_pair's_order": {"agree": 25, "disagree": 0, "too_close_to_tell": 11}, "mean_difference": -0.0267, "mean_absolute_difference_as_percent_of_the_mean_size": 22.2, "mean_absolute_difference_in_changes_between_members_as_percent_of_their_mean_size": 24.2}}}]}